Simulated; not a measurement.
{"formula": "CsBi", "space_group": "P2_1/c", "property": "electric field gradients and quadrupole couplings", "method": {"name": "r²SCAN+rVV10", "program": "dft", "known_error": "In our tests on 74 crystals, 83 quadrupole couplings of various elements lay typically 10% from the measured ones, and within 25% four times in five, though small ones can be far off."}, "notes": ["The gradients are for atoms at rest. Vzz is the tensor's principal value of largest size. A coupling is the size of eQVzz/h, for the isotope's tabulated quadrupole moment Q (Stone, IAEA, INDC(NDS)-0833, 2021, and for Bi arXiv:2503.19488). A site's number counts its element's sites in the structure's order. The gradients are calculated with harder PAW data than usual, which can change the gradients at elements other than Bi by about a tenth.", "Spin–orbit coupling is left out, which can move the gradients at and beside Bi. In our tests it moved some heavy elements' by next to nothing, and Bi's in Bi₂Se₃ by over half.", "The remaining notes are on the crystal's structure and ground state.", "The ground state's band edges weren't searched for again with spin–orbit coupling, so its gap with that may be too wide. The ground state's two gaps alone don't show whether spin–orbit coupling has inverted the bands.", "Without spin–orbit coupling, the gap in r²SCAN+rVV10 of a compound of Pb, Bi or Po can be far wider than the real one, as it is in PbTe and Bi₂Te₃."], "caution": "Some of these results are doubtful; see the notes after them.", "values": {"sites": {"Cs1": {"Vzz_1e21_V_per_m2": 7.98, "asymmetry": 0.89, "isotope": "133Cs", "quadrupole_coupling_size_MHz": 0.662, "highest_NQR_line_MHz": 0.13}, "Cs2": {"Vzz_1e21_V_per_m2": -5.14, "asymmetry": 0.99, "isotope": "133Cs", "quadrupole_coupling_size_MHz": 0.426, "highest_NQR_line_MHz": 0.082}, "Cs3": {"Vzz_1e21_V_per_m2": 7.56, "asymmetry": 0.89, "isotope": "133Cs", "quadrupole_coupling_size_MHz": 0.627, "highest_NQR_line_MHz": 0.123}, "Cs4": {"Vzz_1e21_V_per_m2": -5.31, "asymmetry": 0.53, "isotope": "133Cs", "quadrupole_coupling_size_MHz": 0.44, "highest_NQR_line_MHz": 0.092}, "Bi1": {"Vzz_1e21_V_per_m2": -97.4, "asymmetry": 0.34, "Vzz_axis": "at 85° to its shortest bond (to Bi)", "isotope": "209Bi", "quadrupole_coupling_size_MHz": 994, "highest_NQR_line_MHz": 164}, "Bi2": {"Vzz_1e21_V_per_m2": -101, "asymmetry": 0.33, "Vzz_axis": "at 85° to its shortest bond (to Bi)", "isotope": "209Bi", "quadrupole_coupling_size_MHz": 1031, "highest_NQR_line_MHz": 170}, "Bi3": {"Vzz_1e21_V_per_m2": -99.6, "asymmetry": 0.31, "Vzz_axis": "at 84° to its shortest bond (to Bi)", "isotope": "209Bi", "quadrupole_coupling_size_MHz": 1016, "highest_NQR_line_MHz": 168}, "Bi4": {"Vzz_1e21_V_per_m2": -99.1, "asymmetry": 0.36, "Vzz_axis": "at 86° to its shortest bond (to Bi)", "isotope": "209Bi", "quadrupole_coupling_size_MHz": 1011, "highest_NQR_line_MHz": 167}}}, "structure": {"cell": {"a": 15.297, "b": 7.638, "c": 14.441, "beta": 113.87}, "sites": [["Cs", "4e", 0.1058, 0.1996, 0.4718], ["Cs", "4e", 0.1582, 0.5781, 0.6842], ["Cs", "4e", 0.3458, 0.6226, 0.047], ["Cs", "4e", 0.3808, 0.1428, 0.8684], ["Bi", "4e", 0.0731, 0.7029, 0.3756], ["Bi", "4e", 0.1, 0.0664, 0.7331], ["Bi", "4e", 0.3972, 0.1034, 0.1458], ["Bi", "4e", 0.4326, 0.6625, 0.8146]], "relaxed_in": "r²SCAN+rVV10", "starting_structure": "a calculated one from the Materials Project"}, "ground_state": {"method": "r²SCAN+rVV10", "program": "dft", "energy_above_hull_meV_per_atom": 0, "magnetic_order": "none"}, "notes_on_the_results": {"notes": ["By Löwdin's projections, Bi2's p orbital along the axis of Vzz holds 1.46 electrons, and the two across it 0.98 each on average; Bi3's p orbital along the axis of Vzz holds 1.46 electrons, and the two across it 0.99 each on average; Bi4's p orbital along the axis of Vzz holds 1.46 electrons, and the two across it 0.98 each on average. These counts move charge from anions to cations, so they compare only between sites with like neighbours, and to about 0.03 electron. In our tests such counts followed large changes of a gradient, but not always those of about 10%.", "Where the asymmetry is near 1, Vzz's sign and axis say little."]}, "run_times": {"this_property": ["r²SCAN+rVV10 single point with electric field gradients (32 atoms, 32 k-points, 800 eV cutoff): 2.4 min on 16 vCPUs (AMD EPYC).", "r²SCAN+rVV10 single point (32 atoms, 32 k-points): 54 s on 16 vCPUs (AMD EPYC).", "Together these used 53 vCPU-minutes."]}}